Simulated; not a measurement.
{"formula": "LaGdZn6Si3", "space_group": "P-6", "property": "plasma frequency and Fermi velocity", "method": {"name": "r²SCAN", "program": "The DFT code and BoltzTraP2 26.3.1", "known_error": "In our tests on 28 metals, its plasma frequencies missed the measured ones by 13% in the median and were mostly too high, most of all in the magnets Fe and FeSn, at 1.7 and 2.6 times the measured."}, "notes": ["BoltzTraP2 interpolated the bands from 182 irreducible k-points. The sums over the Fermi surface are at 300 K, without spin–orbit coupling. The plasma frequency is Drude's, unscreened. All electrons are taken to have one mean free path λ, which isn't calculated. Correlations that make electrons heavier are left out.", "These are the figures of the magnetic order that is given, and can change much with that order.", "The remaining notes are on the crystal's structure and ground state.", "r²SCAN can choose the wrong magnetic order in a metal."], "values": {"plasma_frequency_eV": 1.58, "rms_fermi_velocity_1e5_m_per_s": 3.63, "resistivity_times_mean_free_path_1e-16_ohm_m2": 80.1, "lowest_plasma_frequency_eV": 1.45, "highest_plasma_frequency_eV": 1.82, "resistivity_times_mean_free_path_along_best_axis_1e-16_ohm_m2": 64.9, "resistivity_times_mean_free_path_along_worst_axis_1e-16_ohm_m2": 90.8}, "structure": {"cell": {"a": 7.496, "c": 4.059}, "sites": [["La", "1a", 0, 0, 0], ["Gd", "1c", "1/3", "2/3", 0], ["Zn", "3j", 0.4841, 0.1348, 0], ["Zn", "3k", 0.3685, 0.3307, 0.5], ["Si", "3k", 0.0435, 0.3395, 0.5]], "relaxed_in": "r²SCAN", "starting_structure": "a calculated one from the Open Quantum Materials Database"}, "ground_state": {"method": "r²SCAN", "program": "dft", "energy_above_hull_meV_per_atom": 3, "magnetic_order": "antiferromagnetic"}, "notes_on_the_results": {"notes": ["The plasma frequency is 1.45 eV in the ab plane and 1.82 along c, with a root mean square of 1.58. On their own k-mesh, these sums have 0.13 states per eV and atom at the Fermi level.", "The resistivity times λ is 90.8 × 10⁻¹⁶ Ω m² in the ab plane and 64.9 along c, with a harmonic mean of 80.1."]}, "run_times": {"this_property": ["r²SCAN single point with band energies, 5 runs (22 atoms, 294 k-points, spin-polarised): from 88 s (bands at 70 k-points) to 5.3 min (bands at 320 k-points) on 16 vCPUs (Intel Xeon), summing to 15 min.", "BoltzTraP2, band interpolation and Boltzmann transport, 3 runs (22 atoms, 8 bands): from 3 s (36 irreducible k-points) to 4 s (182 irreducible k-points) on 4 vCPUs (Intel Xeon), summing to 11 s.", "Together these used 4.1 vCPU-hours."]}}